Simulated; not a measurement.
{"formula": "Te2Se", "space_group": "Pnnm", "property": "relaxed structure and formation energy", "method": {"name": "r²SCAN+rVV10", "program": "dft", "known_error": "On layered crystals in our tests, it missed measured formation enthalpies by 0.08 eV per atom and volumes by 1.9% on average. Its competing phases and elements may have used any of our builds. Put on one zero, their energies agreed within 0.13 meV per atom in nine of ten, but about one magnetic run in fifty ended in another state."}, "notes": ["A learned potential took the relaxation's first steps, and DFT finished it. No distortion of lower symmetry was looked for, except any that an order of spins or orbitals brings, so the crystal may be unstable against one.", "The values with spin–orbit coupling rest on a further run, with no atom moved. All the others leave it out.", "The hull is built from a list of measured and predicted phases of these elements, in the same method. Most of those were relaxed by a learned potential and then loosely by DFT, which in a few left the potential's cell as it was.", "The formation energy is relative to trigonal Te and trigonal Se.", "Its two gaps alone don't show whether spin–orbit coupling has inverted the bands.", "With spin–orbit coupling a gap in r²SCAN+rVV10 is usually too narrow, unless the bands are inverted, so it needn't be nearer the real one than the gap without."], "caution": "Some of these results are doubtful; see the notes after them.", "structure": {"cell": {"a": 5.036, "b": 9.794, "c": 3.962}, "sites": [["Te", "4g", 0.1618, 0.3868, 0], ["Se", "2a", 0, 0, 0]], "relaxed_in": "r²SCAN+rVV10", "before_relaxation": {"source": "a calculated one from the Alexandria database", "space_group": "Pnnm", "cell": {"a": 5.313, "b": 10.377, "c": 4.005}, "sites": [["Te", "4g", 0.1708, 0.3993, 0], ["Se", "2a", 0, 0, 0]]}}, "values": {"formation_energy_eV_per_atom": 0.092, "energy_above_hull_meV_per_atom": 112, "cohesive_energy_eV_per_atom": 2.48, "band_gap_eV": 0.31, "gap_is_direct": false, "least_direct_gap_eV": 0.35, "density_g_per_cm3": 5.68, "volume_Å3_per_atom": 32.57, "magnetic_order": "none", "formation_energy_with_spin_orbit_eV_per_atom": 0.093, "band_gap_with_spin_orbit_eV": 0.16, "least_direct_gap_with_spin_orbit_eV": 0.16, "dimensions_of_bonding": 2, "is_polar": false, "nearest_neighbours_Å": {"Te–Te": 2.75, "Te–Se": 2.84}, "neighbours": {"Te": "1 Te at 2.75 Å and 2 Se at 2.84 Å", "Se": "4 Te at 2.84 Å"}, "lowest_mixture_of_other_formulas": [{"formula": "TeSe", "space_group": "P1", "share_of_atoms": 0.667, "formation_energy_eV_per_atom": -0.015, "structure_is_from": "the Materials Project"}, {"formula": "Te", "share_of_atoms": 0.333}], "energy_above_that_mixture_meV_per_atom": 102}, "notes_on_the_results": {"notes": ["With a gap as narrow as this crystal's, r²SCAN+rVV10 can put the wrong valley lowest, as it does in Ge.", "The strongest bonds, judged by their lengths, form layers, and the shortest contact between those is Te–Se at 3.88 Å.", "The crystal lies 112 meV per atom above another structure of this formula, one from our own calculations in space group C2, whose strongest bonds, judged by their lengths, form chains. That structure has a formation energy of −0.019 eV per atom and 31.6 Å³ per atom, and is listed with 3 atoms in its primitive cell. On its own mesh of k-points, that structure's gap is 0.8 eV in r²SCAN+rVV10 (a full calculation, which looks between those k-points, may find it up to 1 eV narrower, or closed).", "No moments survive from a start with parallel spins.", "The band gap is indirect, from Γ to a point near k = (0.5, 0.5, 0.23). The least direct gap lies at Γ. Here k is in the reciprocal axes of the conventional cell.", "In r²SCAN+rVV10, a gap as narrow as this crystal's is often half the real one, or less."]}, "run_times": {"relaxation_and_ground_state": ["The learned potential PET-MAD, first guess at the structure, which DFT may not use (6 atoms): 12 s on 4 vCPUs (AMD EPYC).", "r²SCAN+rVV10 single point, 4 runs (6 atoms): from 5 s (60 k-points, light settings) to 10 s (48 k-points, spin-polarised) on 4 vCPUs (AMD EPYC), summing to 28 s.", "r²SCAN+rVV10 relaxation (6 atoms, 108 k-points, 9 steps): 23 s on 4 vCPUs (AMD EPYC).", "r²SCAN+rVV10 relaxation (6 atoms, 210 k-points, 7 steps): 12 s on 16 vCPUs (AMD EPYC).", "r²SCAN+rVV10 single point with band energies (6 atoms, 126 k-points, bands at 131 k-points): 7 s on 16 vCPUs (AMD EPYC).", "r²SCAN+rVV10 single point with band energies, 2 runs (6 atoms, 126 k-points): 9 s (bands at 33 k-points) and 9 s (bands at 14 k-points) on 4 vCPUs (AMD EPYC).", "r²SCAN+rVV10+SOC single point with band energies, 2 runs (6 atoms, 60 k-points): 7 s (bands at 12 k-points) and 7 s (with a search for the band edges over many further k-points) on 16 vCPUs (AMD EPYC).", "Together these used 14 vCPU-minutes."]}}